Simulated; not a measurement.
{"formula": "La5AuSe8", "space_group": "I-4", "property": "lattice thermal conductivity", "of": {"temperature_K": 300}, "method": {"name": "harmonic phonons by finite displacements in r²SCAN+rVV10", "program": "Our DFT code for the forces and phonopy 4.13 for the interpolation, with our own scripts for the force constants and sums", "known_error": "In our tests of r²SCAN, 11 of 136 crystals with a measured structure had an imaginary mode, and in 7 crystals whose lowest mode was at 20i to 73i cm⁻¹, VASP's lay within 9 cm⁻¹ of it."}, "notes": ["Wavevectors q are in the reciprocal axes of the conventional cell.", "The values leave out spin–orbit coupling."], "caution": "The crystal's structure or ground state is in some doubt; see the notes after the results.", "structure": {"cell": {"a": 8.951, "c": 9.176}, "sites": [["La", "2a", 0, 0, 0], ["La", "8g", 0.1308, 0.251, 0.6148], ["Au", "2c", 0, 0.5, 0.25], ["Se", "8g", 0.0632, 0.1876, 0.2927], ["Se", "8g", 0.0802, 0.3169, 0.9303]], "relaxed_in": "r²SCAN+rVV10", "starting_structure": "a calculated one from the Alexandria database"}, "values": {"conductivity_W_per_m_K": null}, "ground_state": {"method": "r²SCAN+rVV10", "program": "our DFT code", "energy_above_hull_meV_per_atom": 87, "magnetic_order": "none"}, "notes_on_the_results": {"notes": ["No conductivity was calculated, since the Boltzmann equation needs every phonon to be real.", "There are imaginary modes at 4 of the 4 wavevectors that were calculated. The lowest calculated mode is 81i cm⁻¹ at q = (1/2, 1/2, 0). It has 91% of its kinetic energy on Se, and moves the atoms mostly perpendicular to c. Se moves furthest. So the crystal would distort at 0 K, unless zero-point motion prevents it. Heat can make such a structure stable, which harmonic phonons can't show.", "The remaining notes are on the crystal's structure and ground state.", "At its size, the gap in r²SCAN+rVV10 is typically 20 to 40% too narrow, by our tests, and can be under half the real one."]}, "run_times": {"this_property": ["Our DFT code, r²SCAN+rVV10 single point (14 atoms, 4×4×4 k-mesh): 35 s on 4 vCPUs (Intel Xeon).", "Our DFT code, r²SCAN+rVV10 single point, 96 runs: from 9 s (14 atoms, 4×4×4 k-mesh) to 88 s (28 atoms, 32 k-points) on 16 vCPUs, summing to 54 min.", "Our DFT code, r²SCAN DFPT permittivity and Born charges with their ground state (14 atoms, 45 k-points, further k-points of its own for the field's response): 69 s on 16 vCPUs (Intel Xeon).", "phonopy, phonon spectrum and thermal properties from given force constants (14 atoms): 4 s on 4 vCPUs (AMD EPYC).", "phonopy, phonon density of states from given force constants (14 atoms): 3 s on 4 vCPUs (AMD EPYC).", "Together these used 15 vCPU-hours."]}}